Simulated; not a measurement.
{"formula": "La2Rh4InGa3", "space_group": "P-4m2", "property": "orbital make-up of the electronic states", "method": {"name": "r²SCAN, with Löwdin's projections of the states", "program": "our DFT code", "known_error": "In our tests on 61 crystals, our DFT code and VASP agreed within 0.05 eV on a centre and 1 point on a share nine times in ten, but another choice of orbitals often changes a share by 10 to 60% of itself, and typically moves a centre by 0.1 eV, or by 0.3 for an early metal's d and 0.7 for a metal's p."}, "notes": ["Our DFT code projects the states on free atoms' orbitals, made orthogonal by Löwdin's method, and our own script averages over energy, so counts and shares are approximate.", "A shell's centre is the mean energy of the middle 80% of its filled states, over all its element's atoms, and its marks are the means around their 10% and 90% points. Its count includes its share of the bonds, so a formally empty shell has one too.", "Energies are from the Fermi level, and states are counted down to −12 eV, or −17 for La 5d, In 5s, In 5p, Ga 4s and Ga 4p. A shell may have gaps between its marks, so its centre is a mean and needn't be a level. Weight in a distant band can pull a mark far out, and the centre too.", "Densities of states are of both spins, and are converged to about 5%, except beside narrow peaks and in dips. Those at the Fermi level are averaged over about 0.1 eV, so beside a steep edge they take in its tail.", "The rest of the states lies in shells that aren't named, such as most elements' outer s, or in no orbital, as between the atoms. Most metals' empty p shells aren't projected on, so their neighbours' counts and shares take in part of that weight.", "The d shell of La is wide enough to take in part of the neighbours' states, so its weight in the filled states and at the Fermi level can be too high.", "The f shell of La is empty in the free atom, so its count is mixed in from other states, and its weight in the filled states and at the Fermi level depends much on the projection.", "These states are calculated without spin–orbit coupling, which would split In 5p."], "values": {"filled_shells": {"La 5d": {"electrons_per_atom": 1.9, "centre_eV": -2.69, "lower_mark_eV": -6.6, "upper_mark_eV": -0.4}, "La 4f": {"electrons_per_atom": 0.2, "centre_eV": -1.81, "lower_mark_eV": -4.1, "upper_mark_eV": -0.3}, "Rh 4d": {"electrons_per_atom": 8.4, "centre_eV": -2.4, "lower_mark_eV": -4.0, "upper_mark_eV": -1.3}, "In 5s": {"electrons_per_atom": 1.1, "centre_eV": -6.09, "lower_mark_eV": -8.3, "upper_mark_eV": -2.0}, "In 5p": {"electrons_per_atom": 1.8, "centre_eV": -3.24, "lower_mark_eV": -7.2, "upper_mark_eV": -0.5}, "Ga 4s": {"electrons_per_atom": 1.1, "centre_eV": -6.81, "lower_mark_eV": -8.0, "upper_mark_eV": -2.8}, "Ga 4p": {"electrons_per_atom": 2.0, "centre_eV": -2.83, "lower_mark_eV": -5.1, "upper_mark_eV": -0.5}}, "states_at_the_fermi_level_per_eV_per_atom": 0.42, "mean_states_per_eV_per_atom_in_ranges_from_the_fermi_level": {"−1.5 to 0 eV": 0.53, "−0.3 to 0 eV": 0.44, "0 to 0.3 eV": 0.5, "0 to 1.5 eV": 0.62}, "shares_at_the_fermi_level_percent": {"Rh 4d": 32, "La 5d": 22, "Ga 4p": 21, "In 5p": 10, "Ga 4s": 4, "La 4f": 3, "In 5s": 2, "the rest": 7}, "states_at_the_fermi_level_per_eV_per_atom_of_its_element": {"La 5d": 0.47, "La 4f": 0.067, "Rh 4d": 0.34, "In 5s": 0.064, "In 5p": 0.43, "Ga 4s": 0.051, "Ga 4p": 0.29}}, "structure": {"cell": {"a": 4.355, "c": 10.304}, "sites": [["La", "2g", 0, 0.5, 0.2333], ["Rh", "1a", 0, 0, 0], ["Rh", "1b", 0.5, 0.5, 0], ["Rh", "2g", 0, 0.5, 0.6419], ["In", "1c", 0.5, 0.5, 0.5], ["Ga", "1d", 0, 0, 0.5], ["Ga", "2g", 0, 0.5, 0.883]], "relaxed_in": "r²SCAN", "starting_structure": "a calculated one from the Alexandria database"}, "ground_state": {"method": "r²SCAN", "program": "our DFT code", "energy_above_hull_meV_per_atom": 33, "magnetic_order": "none"}, "notes_on_the_results": {"notes": ["Within 1.5 eV of the Fermi level the density of states, per eV and atom and averaged over about 0.1 eV, is highest (0.85) at +0.90 eV. Within 1.5 eV of the Fermi level it is lowest (0.33) at −0.85 eV."]}, "run_times": {"this_property": ["Our DFT code, r²SCAN single point with density of states (10 atoms, 256 k-points, 1,575-point k-mesh for the density of states): 37 s on 16 vCPUs (AMD EPYC)."]}}